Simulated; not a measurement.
{"film": "amorphous In–Ga–Zn oxide (In:Ga:Zn = 10:1:1)", "defect": "one added H", "method": "Plane-wave PAW DFT in VASP 6.6.1, with the potentials In_d, Ga_d_GW, Zn, O and H, at 450 eV, in a periodic amorphous cell of about 72 metal atoms, made self-consistent at the one k-point (¼, ¼, ¼). Each run begins with a rough one in PBEsol, which in a charged cell gives a BRMIX warning, as it starts from neutral atoms. Every run is a single point at a structure that r²SCAN relaxed in our DFT code, in a cell that a learned potential had quenched. A defect's structure is a minimum from a search about one site. It needn't be the lowest there, nor its charge the stable one. The cell has one defect for about 100 O, and a uniform background cancels any charge. Its O are matched to the perfect film's by the least movement, which also names any vacant site, and a distance from the defect is from the nearest of that site and its H. r²SCAN and LAK are meta-GGAs, and HSE06 is a screened hybrid. A quadrupole coupling, as NMR sees it, is C_Q = eQV_zz/h, where V_zz is the largest principal value in size of the electric field gradient at the nucleus, with the atoms at rest and no spin. η is that tensor's asymmetry, from 0 to 1, and near 1 the sign of C_Q means little. Q is 2.85783 for ²H, −25.58 for ¹⁷O, 772 for ¹¹⁵In, 107 for ⁷¹Ga and 122 for ⁶⁷Zn, in mb (Pyykkö, Mol. Phys. 116, 1328, 2018), the last good to 8%. The cores are frozen, so their polarisation is left out. The atoms described are any H, any hydroxyl's O, the nearest metal to any H on metal and, where electrons are trapped, the nearby metal or pair of metals whose spheres gain most s electrons in r²SCAN. Beside an H, those must also match the metals that hold the electrons in our DFT code. If that leaves no O or no metal, the most changed one is added, which is that within 4 Å whose 1s level the defect moves most, up or down. In, Ga and Zn count as bonded to O within 2.65, 2.35 and 2.5 Å, and to H within 2.45, 2.2 and 2.25, and H to O within 1.3.", "film's_making": "The film is modelled by 7 cubic, periodic and stoichiometric cells of 177 atoms, with no surface and no hydrogen of their own. A learned potential cooled each from a melt, at 30 K/ps from 1,900 to 700 K, at no pressure. Most compositions were cooled more slowly, but those like this one then tend to crystallise. 1 more of this film's cells was dropped for beginning to crystallise. r²SCAN relaxed the cells to zero pressure, though a cube keeps a shear stress of about 1 GPa, and aged them: it put a vacancy (neutral, and +2) or a proton at each O, or a hydride beside each metal atom, relaxed, undid that and relaxed again, and kept any form that was over 0.04 eV lower with no O–O or metal–metal bond. A wider search can still find lower ones. A sputtered or ALD film isn't made so, and its structure may differ.", "known_errors": "Against PySCF's r²SCAN with all electrons in 11 small molecules, the gradients at In, Ga and Zn were on average 10 to 12% too small with the usual potentials, and 2 to 4% with semicore ones, which free the next s and p shells. With either they were about 4% too small at O, and 3% too large at H. In four cells of amorphous InGaZnO₄, semicore potentials raised In's by 10%, Ga's by 9% and Zn's by 4%. No value here is corrected for that. In five defects' cells with the usual potentials, a cutoff of 600 eV or four k-points moved an element's in r²SCAN by under 1% on average. No larger cell was tried, and no second code has repeated a film.", "lab_check": "Against seven measured couplings of Zn, Ga and O in crystalline oxides and hydroxides, r²SCAN's median miss was 20%, which misses our bar of 15%, LAK's 20% and HSE06's 18%. r²SCAN's were 20 to 26% too small at three Ga, 43% at the one Zn, and up to 17% too large at three O. With semicore potentials, which we tried afterwards, its median miss was 18%. We found none at In or H, or in a film.", "series": "Quadrupole couplings: added H atoms in amorphous In–Ga–Zn oxide (In:Ga:Zn = 10:1:1)", "cell": {"name": "cell 7, site 128", "atoms_with_no_defect": "In60 Ga6 Zn6 O105", "side_Å": 13.43, "film's_density_g/cm³": 6.57}, "charge": "+1", "hydrogen_is": "a hydroxyl", "atoms_within_4_Å_of_the_defect_or_described_below,_by_their_numbers_in_this_cell,_xyz_in_Å": "H 177: 0.00 0.00 0.00; O 143: 0.18 -0.79 0.52; O 103: -1.16 2.21 -0.38; In 7: -0.28 -2.79 -0.20; Zn 71: 0.64 2.73 -0.21; In 18: 1.60 -1.16 2.08; O 147: -0.50 0.59 -2.81; O 141: 2.51 -0.20 -1.80; O 102: -3.13 -0.43 -0.42; Ga 61: -2.89 -1.26 1.17; O 112: -1.79 -2.55 -1.67; O 128: 2.10 0.84 2.76; O 155: -1.87 -2.75 1.45; O 173: 0.82 -2.82 -2.15; In 27: 1.50 0.93 -3.20; O 119: 0.82 -3.27 1.48; O 157: 1.66 2.66 -1.92; In 25: -0.70 -1.56 -3.34; In 49: -1.55 2.33 -2.52", "about_this_form": ["The film doesn't go back once this defect is undone, so its changes include a lasting rearrangement."], "nuclei": [{"nucleus": "²H of atom 177", "is": "a hydroxyl's H", "neighbours_(and_how_many_O_each_metal_has)": "nearest O at 0.966 and 2.52 Å; its O has In at 2.14 Å (5 O), In at 2.17 Å (6 O)", "C_Q_MHz": {"r²SCAN": 0.3, "LAK": 0.301, "HSE06": 0.301}, "η": {"r²SCAN": 0.07, "LAK": 0.07, "HSE06": 0.07}}, {"nucleus": "¹⁷O of atom 143", "is": "a hydroxyl's O", "neighbours_(and_how_many_O_each_metal_has)": "In at 2.14 Å (5 O), In at 2.17 Å (6 O); H at 0.966 Å", "from_the_defect_Å": 0.97, "in_the_perfect_film": "Ga at 1.83 Å (4 O), In at 2.10 Å (5 O), In at 2.19 Å (6 O)", "moved_from_there_Å": 0.25, "in_the_perfect_film_in_r²SCAN": {"C_Q_MHz": 5.13, "η": 0.69}, "C_Q_MHz": {"r²SCAN": -7.0, "LAK": -7.04, "HSE06": -7.11}, "η": {"r²SCAN": 0.91, "LAK": 0.83, "HSE06": 0.94}}, {"nucleus": "¹¹⁵In of atom 49", "is": "the most changed metal within 4 Å", "neighbours": "O at 2.05, 2.07, 2.09, 2.18 and 2.42 Å; nearest metal In at 3.17 Å", "from_the_defect_Å": 3.77, "in_the_perfect_film": "O at 2.04, 2.05, 2.07, 2.28 and 2.55 Å; nearest metal In at 3.14 Å", "moved_from_there_Å": 0.21, "in_the_perfect_film_in_r²SCAN": {"C_Q_MHz": 304, "η": 0.51}, "C_Q_MHz": {"r²SCAN": -154, "LAK": -155, "HSE06": -163}, "η": {"r²SCAN": 0.88, "LAK": 0.89, "HSE06": 0.86}}], "other_atoms_within_4_Å": {"columns": "the atom (and its neighbours), its distance from the defect in Å, C_Q in MHz in the perfect film in r²SCAN, the same here in r²SCAN, LAK and HSE06, and η here in r²SCAN", "rows": ["O 103 (In2Zn, was In2GaZn) 2.52 -1.62 3.79 3.56 3.91 0.13", "In 7 (6 O) 2.81 -315 -237 -236 -250 0.73", "Zn 71 (4 O) 2.81 30.3 31.8 32.2 32.5 0.85", "In 18 (5 O) 2.87 133 -270 -269 -284 0.32", "O 147 (In3) 2.91 5.72 5.57 5.09 5.92 0.53", "O 141 (In3) 3.10 5.07 4.78 4.30 5.10 0.93", "O 102 (In2Ga) 3.19 5.01 4.70 4.35 4.93 0.62", "Ga 61 (4 O) 3.36 -10.7 26.0 26.1 27.1 0.37", "O 112 (In4) 3.53 2.18 2.52 2.33 2.69 0.16", "O 128 (In2Ga) 3.57 5.38 5.61 5.09 5.92 0.40", "O 155 (In3Ga, was In4) 3.62 2.00 -3.65 -3.49 -3.77 0.79", "O 173 (In4) 3.64 1.97 -1.59 -1.43 -1.74 0.77", "In 27 (5 O) 3.65 -141 -154 -151 -164 0.75", "O 119 (In4) 3.68 -2.81 -2.42 -2.29 -2.57 0.83", "O 157 (In3Zn) 3.68 1.27 1.53 1.44 1.65 0.41", "In 25 (6 O) 3.75 -131 -191 -189 -200 0.62"]}, "run_times": ["r²SCAN ground state, with core levels and field gradients, in VASP, 2 runs (177 to 178 atoms): 430 to 959 s each on 16 vCPUs (AMD EPYC).", "LAK ground state, with core levels and field gradients, in VASP (178 atoms): 521 s on 16 vCPUs (AMD EPYC).", "HSE06 ground state, with core levels and field gradients, in VASP (178 atoms): 4,474 s on 16 vCPUs (AMD EPYC)."]}